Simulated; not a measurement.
{"formula": "Co3AuAl4", "space_group": "P4/mmm", "property": "magnetic ground state among collinear orders", "method": {"name": "r²SCAN", "program": "dft", "known_error": "On metals of V to Ni other than oxides and halides in our tests, it told rightly whether a magnet has a net moment or is an antiferromagnet in 82 of 96, made strong magnets' net moments 14% too large on average, and gave moments to 13 of 22 that have no magnetic order. Its competing phases and elements may have used any of our builds. Put on one zero, their energies agreed within 0.13 meV per atom in nine of ten, but about one magnetic run in fifty ended in another state."}, "notes": ["The moments are spins alone, and a site's is that within a sphere whose radius is about 0.4 of its atom's shortest bond.", "A label such as Co1 counts that element's sites, in the structure's order.", "The values with spin–orbit coupling rest on a further run, with no atom moved and the spins started along c. All the others leave it out.", "The polarisation is averaged over about 0.1 eV.", "Moments that are too large can reverse the polarisation's sign, as they do in iron.", "r²SCAN puts the magnetic metals Cr, Fe and Co too low in energy beside many of their compounds, so one that has been made can seem unstable, most of all where that element is among its competing phases.", "In our tests r²SCAN made most magnetic metals' net moments too large, a few by over half. A weak moment can be several times too large, and even a large one may not be real."], "caution": "Some of these results are doubtful; see the notes after them.", "values": {"magnetic_order": "ferromagnetic", "kind_of_order_is_decided_in_this_method": true, "net_moment_μB_per_formula_unit": 2.51, "magnetisation_T": 0.29, "site_moments_μB": {"Co1": 0.8, "Co2": 1.27, "Co3": 0.94, "Au": 0.05, "Al": -0.03}, "spin_polarisation_at_fermi_level_percent": 31, "with_spin_orbit": {"sizes_of_spin_moments_μB": {"Co": {"from": 0.78, "to": 1.27}}, "net_spin_moment_μB_per_formula_unit": 2.5}, "without_it_on_the_same_k_points": {"sizes_of_spin_moments_μB": {"Co": {"from": 0.79, "to": 1.26}}, "net_spin_moment_μB_per_formula_unit": 2.49}, "list_of_orders": [{"order": "parallel spins", "energy_meV_per_magnetic_atom": 0}, {"order": "spins opposed in none of the Co1–Co3 pairs at 2.91 Å, half of the Co1–Co2 pairs at 2.99 Å and none of the Co2–Co2 pairs at 4.12 Å", "energy_meV_per_magnetic_atom": 28}, {"order": "spins opposed in half of the Co1–Co3 pairs at 2.91 Å, none of the Co1–Co2 pairs at 2.99 Å and all of the Co2–Co2 pairs at 4.12 Å", "energy_meV_per_magnetic_atom": 30}, {"order": "spins opposed in all of the Co1–Co3 pairs at 2.91 Å, none of the Co1–Co2 pairs at 2.99 Å and none of the Co2–Co2 pairs at 4.12 Å", "energy_meV_per_magnetic_atom": 82}]}, "structure": {"cell": {"a": 4.115, "c": 5.978}, "sites": [["Co", "1a", 0, 0, 0], ["Co", "1b", 0, 0, 0.5], ["Co", "1c", 0.5, 0.5, 0], ["Au", "1d", 0.5, 0.5, 0.5], ["Al", "4i", 0, 0.5, 0.2278]], "relaxed_in": "r²SCAN", "starting_structure": "a calculated one from the Alexandria database"}, "ground_state": {"method": "r²SCAN", "program": "dft", "energy_above_hull_meV_per_atom": 49}, "notes_on_the_results": {"notes": ["By their coarse meshes of k-points, the list's energies can be several meV off.", "This is the lowest state found from 13 collinear starts. The list's distances and energies, per Co, are from rougher runs with fewer k-points, on the structure relaxed from parallel spins. With the two compared states relaxed and with the full k-points, the best other state lies 22 meV per Co higher. The list leaves out further states, from +32 up."]}}